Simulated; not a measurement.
{"formula": "NiAl14", "space_group": "P4_2/mnm", "property": "optical response and colour of a metal", "method": {"name": "r²SCAN", "program": "dft", "known_error": "In our tests on 21 metals, its reflectance near 633 nm missed the measured one by 4 percentage points in the median, but by 19 to 28 in copper, TiN and AuAl₂, and in an earlier test by 38 in VN."}, "notes": ["The spectrum is that of independent particles, without local fields or spin–orbit coupling. The free electrons' damping isn't calculated, but taken as 0.1 eV. The transitions between bands are smeared by 0.1 eV, and their lifetimes, which would smooth peaks and dips, are left out.", "A reflectance is a flat surface's at normal incidence, and the colour is that of its mirror reflection in daylight. They and ε are means over polarisations. The film is free-standing and has that mean ε, and the sunlight is AM1.5G. The sphere is far smaller than the wavelength, and a value for a range is a mean over photon energy.", "The lowest plasmon is taken as the first energy at which ε₁ rises through zero with an ε₂ under 2, or under 5 if that zero is sharp. The strongest peak of energy loss can lie far higher. Over 8 eV ε₁ often grazes zero, so the plasmon can be many eV wide, and another zero could have counted. Its energy hasn't been tested against measurement."], "structure": {"cell": {"a": 9.61, "c": 5.059}, "sites": [["Ni", "2a", 0, 0, 0], ["Al", "4f", 0.4036, 0.4036, 0], ["Al", "8i", 0.0652, 0.7437, 0], ["Al", "8i", 0.132, 0.4569, 0], ["Al", "8j", 0.1753, 0.1753, 0.251]], "relaxed_in": "r²SCAN", "starting_structure": "a calculated one from the Open Quantum Materials Database"}, "values": {"unscreened_plasma_energy_of_free_electrons_eV": 6.18, "least_unscreened_plasma_energy_over_polarisations_eV": 6.08, "polarisation_of_plasmon_and_onset": "none, as they are those of the mean ε", "lowest_plasmon_eV": 16.31, "interband_onset_eV": null, "reflectance_percent": {"450 nm": 86, "550 nm": 87, "633 nm": 88, "650 nm": 88}, "permittivity_at_633_nm": {"ε1": -49, "ε2": 26}, "interband_ε2": {"0.5 eV": 324, "0.75 eV": 189, "1 eV": 129, "1.25 eV": 78, "1.5 eV": 50, "2 eV": 25, "3 eV": 10, "5 eV": 2.5}, "plasmonic_quality_−ε1/ε2_at_633_nm": 1.8, "colour_CIELAB": {"L*": 95, "a*": 0, "b*": 1, "C*": 1}, "sunlight_absorbed_by_an_opaque_piece_percent": 12, "daylight_through_a_10_nm_film_percent": 9, "width_of_hyperbolic_range_eV": 0.0, "absorption_of_a_small_sphere_in_water_um2_per_um3": {"400 to 700 nm": 3.9, "700 to 1350 nm": 0.86}, "mean_interband_ε2_from_800_to_2500_nm": 137}, "ground_state": {"method": "r²SCAN", "program": "dft", "energy_above_hull_meV_per_atom": 107, "magnetic_order": "none"}, "notes_on_the_results": {"notes": ["The free electrons' plasma energy is 6.18 eV (6.1 across c and 6.4 along c). With the transitions between bands, the lowest plasmon lies at 16.31 eV, where the mean ε₁ rises through zero and ε₂, with the free electrons' part, is 0.09.", "The mean ε₂ of the transitions between bands is already over 1 at 0.3 eV, the lowest energy that is looked at, so no onset is given. A clear window, in which it stays under 1 just above the plasmon, is looked for only where the plasmon lies under 5 eV.", "The absorption of a small sphere of it in water has no strong, clear peak between 0.5 and 5 eV, but rises to 36 μm² per μm³ by 5 eV. The sphere's plasmon needs ε₁ near −3.5 and a small ε₂."]}, "run_times": {"this_property": ["r²SCAN single point with independent-particle optics (30 atoms, 160 k-points, 80-point k-mesh for the optics, 216 bands, k·p interpolation between the k-points): 77 s on 16 vCPUs (Intel Xeon)."]}}